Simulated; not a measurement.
{"formula": "GaAs", "space_group": "F-43m", "property": "relaxed structure and ground state", "method": {"name": "LDA", "program": "dft", "in_general": "The crystal is relaxed with density functional theory in a plane-wave PAW code, using LDA, the local density approximation, with spin. DFT starts from a learned potential's guess (PET-MAD or PET-OMat) where that lies near the starting structure, and from the starting structure too where the guess goes far. A few collinear magnetic orders are tried wherever a moment survives, and the relaxation keeps the starting symmetry unless such an order lowers it. All this is at 0 K, for perfectly ordered crystals, without zero-point energy, spin–orbit coupling, a Hubbard U or long-range dispersion forces.", "caveats": ["Its PAW files were made for PBE, and in tests two programs' LDA formation energies typically differed by 0.01 eV per atom, and by 0.02 in oxides."]}, "structure": {"cell": {"a": 5.602}, "sites": [["Ga", "4a", 0, 0, 0], ["As", "4c", 0.25, 0.25, 0.25]], "relaxed_in": "LDA", "starting_structure": "a measured one from the Crystallography Open Database", "before_relaxation": {"space_group": "F-43m", "cell": {"a": 5.654}, "sites": [["Ga", "4a", 0, 0, 0], ["As", "4c", 0.25, 0.25, 0.25]]}}, "values": {"volume_Å3_per_atom": 21.98, "density_g_per_cm3": 5.46, "formation_energy_eV_per_atom": -0.323, "band_gap_eV": 0.49, "least_direct_gap_eV": 0.49, "magnetic_order": "none"}, "measured": ["Measured at an unlisted temperature: a = 5.654 Å (Wyckoff, Crystal Structures, volume 1, 1963; COD 9008845). The relaxed volume is 2.7% smaller."], "notes_on_the_results": {"notes": ["Relaxed GaAs: space group F-43m, 2 atoms in the primitive cell, 21.98 Å³ per atom, 5.46 g/cm³", "Neighbours: Ga has 4 As at 2.43 Å [GaAs₄ tetrahedron]. As has 4 Ga at 2.43 Å. The shortest Ga–Ga distance is 3.96 Å.", "Formation energy: −0.323 eV per atom, from α-Ga (space group Cmce) and grey As (space group R-3m).", "Magnetism: no moments survive from a start with parallel spins.", "Band gap (LDA): 0.49 eV, direct, at Γ."]}, "run_times": {"this_calculation": ["LDA single point, 2 runs (2 atoms): 1 s (1,024 k-points) and 5 s (6×6×6 k-mesh, spin-polarised) on 4 vCPUs (Intel Xeon).", "LDA relaxation (2 atoms, 432 k-points, 4 steps): 3 s on 4 vCPUs (Intel Xeon).", "LDA single point with band energies, 3 runs (2 atoms, 8×8×8 k-mesh): from 1 s (bands at 9 k-points) to 8 s (bands at 108 k-points) on 4 vCPUs (Intel Xeon), summing to 13 s.", "Together these used 88 vCPU-seconds."]}}